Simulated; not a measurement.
{"formula": "Rh3CuIn2", "space_group": "P4/mmm", "property": "orbital make-up of the electronic states", "method": {"name": "r²SCAN, with Löwdin's projections of the states", "program": "our DFT code", "known_error": "In our tests on 61 crystals, our DFT code and VASP agreed within 0.05 eV on a centre and 1 point on a share nine times in ten, but another choice of orbitals often changes a share by 10 to 60% of itself, and typically moves a centre by 0.1 eV, or by 0.3 for an early metal's d and 0.7 for a metal's p."}, "notes": ["Our DFT code projects the states on free atoms' orbitals, made orthogonal by Löwdin's method, and our own script averages over energy, so counts and shares are approximate.", "A shell's centre is the mean energy of the middle 80% of its filled states, over all its element's atoms, and its marks are the means around their 10% and 90% points. Its count includes its share of the bonds, so a formally empty shell has one too.", "Energies are from the Fermi level, and states are counted down to −12 eV, or −17 for In 5s and In 5p. A shell may have gaps between its marks, so its centre is a mean and needn't be a level. Weight in a distant band can pull a mark far out, and the centre too.", "Densities of states are of both spins, and are converged to about 5%, except beside narrow peaks and in dips. Those at the Fermi level are averaged over about 0.1 eV, so beside a steep edge they take in its tail.", "The rest of the states lies in shells that aren't named, such as most elements' outer s, or in no orbital, as between the atoms. Most metals' empty p shells aren't projected on, so their neighbours' counts and shares take in part of that weight.", "These states are calculated without spin–orbit coupling, which would split In 5p."], "values": {"filled_shells": {"Rh 4d": {"electrons_per_atom": 8.5, "centre_eV": -2.15, "lower_mark_eV": -4.2, "upper_mark_eV": -0.5}, "Cu 3d": {"electrons_per_atom": 9.7, "centre_eV": -2.24, "lower_mark_eV": -3.7, "upper_mark_eV": -0.8}, "In 5s": {"electrons_per_atom": 1.0, "centre_eV": -6.64, "lower_mark_eV": -8.8, "upper_mark_eV": -3.4}, "In 5p": {"electrons_per_atom": 2.0, "centre_eV": -3.89, "lower_mark_eV": -7.3, "upper_mark_eV": -1.2}}, "states_at_the_fermi_level_per_eV_per_atom": 0.49, "mean_states_per_eV_per_atom_in_ranges_from_the_fermi_level": {"−1.5 to 0 eV": 1.39, "−0.3 to 0 eV": 0.88, "0 to 0.3 eV": 0.39, "0 to 1.5 eV": 0.36}, "shares_at_the_fermi_level_percent": {"Rh 4d": 74, "Cu 3d": 13, "In 5p": 7, "In 5s": 1, "the rest": 5}, "states_at_the_fermi_level_per_eV_per_atom_of_its_element": {"Rh 4d": 0.73, "Cu 3d": 0.37, "In 5s": 0.012, "In 5p": 0.11}}, "structure": {"cell": {"a": 3.157, "c": 9.139}, "sites": [["Rh", "1a", 0, 0, 0], ["Rh", "2g", 0, 0, 0.3506], ["Cu", "1d", 0.5, 0.5, 0.5], ["In", "2h", 0.5, 0.5, 0.1805]], "relaxed_in": "r²SCAN", "starting_structure": "a calculated one from the Alexandria database"}, "ground_state": {"method": "r²SCAN", "program": "our DFT code", "energy_above_hull_meV_per_atom": 36, "magnetic_order": "none"}, "notes_on_the_results": {"notes": ["Within 1.5 eV of the Fermi level the density of states, per eV and atom and averaged over about 0.1 eV, is highest (2.35) at −1.15 eV. It stays above half of that from −2.18 to −0.88 eV, which reaches beyond those 1.5 eV. Within 1.5 eV of the Fermi level it is lowest (0.25) at +0.40 eV."]}, "run_times": {"this_property": ["Our DFT code, r²SCAN single point with density of states (6 atoms, 484 k-points, 3,528-point k-mesh for the density of states): 31 s on 4 vCPUs (AMD EPYC)."]}}